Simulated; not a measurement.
{"formula": "SnTa2Te4", "space_group": "P2_1/c", "property": "relaxed structure and formation energy", "method": {"name": "r²SCAN+rVV10", "program": "dft", "known_error": "On layered crystals in our tests, it missed measured formation enthalpies by 0.08 eV per atom and volumes by 1.9% on average. Its competing phases and elements may have used any of our builds. Put on one zero, their energies agreed within 0.13 meV per atom in nine of ten, but about one magnetic run in fifty ended in another state."}, "notes": ["A learned potential took the relaxation's first steps, and DFT finished it. No distortion of lower symmetry was looked for, except any that an order of spins or orbitals brings, so the crystal may be unstable against one.", "The values with spin–orbit coupling rest on a further run, with no atom moved. All the others leave it out.", "The hull is built from a list of measured and predicted phases of these elements, in the same method. Most of those were relaxed by a learned potential and then loosely by DFT, which in a few left the potential's cell as it was.", "In our tests the cohesive energies of 22 transition metals missed by 0.4 eV per atom on average, and a compound carries its elements' errors in proportion.", "A label such as Ta1 counts that element's sites, in the structure's order.", "The formation energy is relative to grey Sn, bcc Ta and trigonal Te.", "Our list of phases has no other structure of this formula, so none was compared."], "caution": "Some of these results are doubtful; see the notes after them.", "structure": {"cell": {"a": 6.733, "b": 8.1, "c": 15.174, "beta": 108.85}, "sites": [["Sn", "4e", 0.2503, 0.1255, 0.251], ["Ta", "4e", 0.1422, 0.0277, 0.7497], ["Ta", "4e", 0.358, 0.7214, 0.75], ["Te", "4e", 0.0467, 0.2487, 0.8821], ["Te", "4e", 0.1439, 0.752, 0.8815], ["Te", "4e", 0.3557, -0.0012, 0.6179], ["Te", "4e", 0.4518, 0.4983, 0.6189]], "relaxed_in": "r²SCAN+rVV10", "before_relaxation": {"source": "a guess, made by putting other elements into another crystal's structure, and relaxing or resizing it with learned potentials", "space_group": "P2_1/c", "cell": {"a": 6.81, "b": 8.087, "c": 15.888, "beta": 107.18}, "sites": [["Sn", "4e", 0.2499, 0.1257, 0.2501], ["Ta", "4e", 0.1385, 0.0271, 0.7499], ["Ta", "4e", 0.3615, 0.7216, 0.75], ["Te", "4e", 0.034, 0.2473, 0.875], ["Te", "4e", 0.1382, 0.7482, 0.8747], ["Te", "4e", 0.3618, 0.0009, 0.6252], ["Te", "4e", 0.4659, 0.5009, 0.6254]]}}, "values": {"formation_energy_eV_per_atom": -0.383, "energy_above_hull_meV_per_atom": 0, "cohesive_energy_eV_per_atom": 4.69, "band_gap_eV": 0.0, "states_at_fermi_level_per_eV_per_atom": 0.03, "unenhanced_sommerfeld_coefficient_mJ_per_K2_per_mol_of_atoms": 0.07, "density_g_per_cm3": 8.4, "volume_Å3_per_atom": 27.97, "magnetic_order": "none", "formation_energy_with_spin_orbit_eV_per_atom": -0.373, "band_gap_with_spin_orbit_eV": 0.0, "states_at_fermi_level_with_spin_orbit_per_eV_per_atom": 0.04, "dimensions_of_bonding": 2, "is_polar": false, "nearest_neighbours_Å": {"Ta–Te": 2.82, "Sn–Ta": 2.9}, "neighbours": {"Sn": "4 Ta (2 at 2.90 and 2 at 2.92 Å) and 4 Te (1 at 2.93 and 3 at 2.94 Å)", "Ta1 and Ta2": "6 Te at 2.82 to 3.01 Å, 1 Ta at 2.87 Å and 2 Sn at 2.90 to 2.92 Å [TaTe₆ trigonal prism]", "Te1, Te2, Te3 and Te4": "3 Ta at 2.82 to 3.01 Å, 1 Sn at 2.93 to 2.94 Å and 1 Te at 3.38 Å"}, "lowest_mixture_of_other_formulas": [{"formula": "Ta2Te3", "space_group": "C2/m", "share_of_atoms": 0.714, "formation_energy_eV_per_atom": -0.417, "structure_is_from": "the Materials Project"}, {"formula": "SnTe", "space_group": "Fm-3m", "share_of_atoms": 0.286, "formation_energy_eV_per_atom": -0.283, "structure_is_from": "the Materials Project"}], "energy_above_that_mixture_meV_per_atom": -4}, "notes_on_the_results": {"notes": ["The states at the Fermi level are averaged over about 0.1 eV. Its bands overlap so little that this average may be what gives it most of them, so they and the Sommerfeld coefficient are only rough.", "Through its 4 Te, Sn shares edges with 6 Ta. Through its 6 Te, each Ta shares a face with 1 Ta, and edges with 3 Sn and 4 Ta.", "The strongest bonds, judged by their lengths, form layers, and the shortest contact between those is Te–Te at 3.87 Å.", "No lower state came from starting with parallel spins.", "It has no gap, as the valence and conduction bands overlap, by at least 0.05 eV.", "With spin–orbit coupling it has no gap, as the valence and conduction bands overlap by at least 0.08 eV. Without it there is none, as they overlap by at least 0.05 eV. The two overlaps come from different k-points, so a change in them needn't all be the coupling's.", "Its bands, in r²SCAN+rVV10, touch or overlap only slightly, and that functional can close a real gap."]}, "run_times": {"relaxation_and_ground_state": ["The learned potential PET-MAD, first guess at the structure, which DFT may not use (28 atoms): 11 s on 4 vCPUs (AMD EPYC).", "r²SCAN+rVV10 single point, 4 runs (28 atoms): from 13 s (48 k-points, light settings) to 38 s (48 k-points, spin-polarised, light settings) on 16 vCPUs (AMD EPYC), summing to 94 s.", "r²SCAN+rVV10 relaxation, 2 runs (28 atoms): 38 s (120 k-points, 2 steps) and 55 s (48 k-points, 8 steps) on 16 vCPUs (AMD EPYC).", "r²SCAN+rVV10 single point with band energies, 3 runs (28 atoms, 75 k-points): from 16 s (bands at 10 k-points) to 66 s (bands at 120 k-points) on 16 vCPUs (AMD EPYC), summing to 1.8 min.", "r²SCAN+rVV10 single point with density of states (28 atoms, 30 k-points, 240-point k-mesh for the density of states): 2.3 min on 16 vCPUs (AMD EPYC).", "r²SCAN+rVV10+SOC single point with density of states (28 atoms, 30 k-points, 240-point k-mesh for the density of states): 2.3 min on 16 vCPUs (AMD EPYC).", "r²SCAN+rVV10+SOC single point with band energies (28 atoms, 30 k-points, bands at 12 k-points): 53 s on 16 vCPUs (AMD EPYC).", "Together these used 2.8 vCPU-hours."]}}